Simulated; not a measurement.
{"step": "CHCHO* → CHCO* + H*", "face": "Rh(211)", "about": "Part of a network of reactions for the thermal atomic layer deposition of Rh on itself. The slab was cut from the crystal at rev-vdW-DF2's lattice (a = 3.811 Å), and is 8.4 Å thick, with its lowest 50% of atoms held. It has (111) terraces three atoms wide, between (100) steps. In rev-vdW-DF2's tests of this slab with Cl, CO and an adatom, a finer k-mesh than the energies' moved an energy of adsorption by up to 0.02 eV (1.3%), a wider cell (where the site was the same) by 0.006 eV (0.4%), and more held layers by 0.03 eV (1.7%), where the percentages are of those energies' mean size. The clean slab has no moment in rev-vdW-DF2, but r²SCAN+rVV10 has a magnetic state that is 2 meV an atom lower, which isn't used.", "method": "Plane-wave PAW DFT in our DFT code. rev-vdW-DF2 made the structures and vibrations, from starts that learned potentials proposed, and r²SCAN+rVV10, optB88-vdW and RPBE are single points on those structures. optB88-vdW is close kin to rev-vdW-DF2, so their agreement shows little, and RPBE has no dispersion, so it binds large fragments too weakly. A star marks what is adsorbed. Each fragment is alone in its cell on a clean face, where a film that grows is crowded and rough. Energies are electronic, with no zero-point energy unless they say so. The slab is Rh72, with its lowest 36 atoms held, in a cell of 1.07 nm² by 22.5 Å, with a dipole correction. Its k-mesh is 2×2 shifted for structures and 3×3 for energies, which are extrapolated from a Gaussian smearing of 0.2 eV. Each energy had a search for lower electronic states. rev-vdW-DF2's also tested for a magnet, and the other methods have spin only where it found one. Wavenumbers are with the slab held still, so by the reduced mass the stretch of a bond to one of its atoms is too low, by up to about half where that atom is much the lighter. Reactants and products are each at their lowest found, and apart, from runs that aren't among those timed here. Atoms count as bonded within 1.22 times the sum of their covalent radii plus 0.1 Å, and hollows of different stacking aren't told apart.", "search": "The learned potential PET-MAD began 18 scans and 40 guesses with the bonds half made, and refined the lowest, which it also tried at 24 other places. Another learned potential climbed from 32 copies of the lowest tops. DFT tried 3 of the lowest paths, and a lower one may exist. Moves between sites and conformers are taken to be faster than the step. One calculator jumped between all these structures, which is the likely cause of any warning on its trajectory's energy.", "known_errors": ["Against 15 barriers of small molecules on Ru, Rh, Ir and NiAl, derived from measurements (three are those of functionals that match molecular beams, one of them RPBE), the mean absolute error was 0.41 eV (46% of the mean size) in rev-vdW-DF2, 0.50 (55%) in r²SCAN+rVV10, 0.35 (39%) in optB88-vdW and 0.16 (18%) in RPBE. On average rev-vdW-DF2 put the 7 from the gas 0.56 eV (77%) too low, the 5 splittings on the surface 0.29 eV (31%) too low and the 3 recombinations 0.28 eV (22%) too high. In rev-vdW-DF2, 29 differences between them of over 0.2 eV (0.87 on average) were 58% off, and 86% had the right sign. So rev-vdW-DF2 missed our pass mark (0.2 eV and 25%, with differences under 50% off and 85% right in sign). RPBE met it. Trends between faces are barely tested. No measured case had a halogen, a precursor or a large ligand, or was on Mo or a silicide.", "A random 162 steps were searched again on PET-MAD alone, about three times as hard and from another seed. In rev-vdW-DF2 its top was over 0.1 eV lower (about 14% of a typical barrier) in 24, and that much higher in 11. Only 10 of the lower ones were converged saddles that lead to the products, and those were at most 0.5 eV lower.", "As a test of the program alone, VASP made r²SCAN+rVV10 single points on the same structures for 1099 steps of smaller fragments without spin. Its barriers differed from our DFT code's by a mean 0.004 eV (0.6% of their mean size), and by at most 0.03."], "outcome": "The top is a saddle that was converged on DFT's forces, with a negative curvature along its mode. DFT relaxations from its two sides gave the structures before and after it. Those could stop at 0.05 eV/Å, so either may be a shelf and no true minimum.", "top_above_the_reactants_eV": {"rev-vdW-DF2": 0.81, "r²SCAN+rVV10": 0.72, "optB88-vdW": 0.97, "RPBE": 1.16, "range": "0.44 eV, 48% of their mean size (0.25 eV without RPBE)"}, "reaction_energy_eV": {"rev-vdW-DF2": -0.62, "r²SCAN+rVV10": -0.82, "optB88-vdW": -0.46, "RPBE": -0.29, "range": "0.53 eV, 97% of their mean size (0.36 eV without RPBE)", "signs": "agree"}, "rates": {"about": "By transition-state theory, at kT/h over the highest in free energy of the top and the two sides, with no tunnelling, diffusion or count of equivalent paths. Where two fragments meet, a constant is per site, and is to be multiplied by both coverages. The adsorbate's atoms vibrate harmonically on a rigid slab, with imaginary modes and those under 50 cm⁻¹ raised to that, which understates the entropy of what is loosely bound.", "°C": [200, 300, 400], "forward": {"rev-vdW-DF2_zero_point_change_to_the_top_eV": -0.2, "rev-vdW-DF2_prefactor_over_the_top_at_300_°C_per_s": "4.9e+12", "log10_rate_constant_per_s": {"rev-vdW-DF2": [6.1, 7.3, 8.2], "r²SCAN+rVV10": [7.0, 8.1, 8.8], "optB88-vdW": [4.3, 5.9, 6.9], "RPBE": [2.4, 4.3, 5.6], "range": [4.6, 3.8, 3.2], "range_without_RPBE": [2.7, 2.2, 1.9]}}, "backward": {"rev-vdW-DF2_zero_point_change_to_the_top_eV": -0.04, "rev-vdW-DF2_prefactor_over_the_top_at_300_°C_per_s": "7.6e+12", "log10_rate_constant_per_s": {"rev-vdW-DF2": [-2.0, 0.7, 2.5], "r²SCAN+rVV10": [-3.2, -0.3, 1.7], "optB88-vdW": [-2.0, 0.6, 2.5], "RPBE": [-2.2, 0.5, 2.4], "range": [1.2, 1.0, 0.8], "range_without_RPBE": [1.2, 1.0, 0.8]}}}, "in_rev-vdW-DF2": {"apart": {"CHCHO*": "C to 2 Rh; O to 1 Rh", "CHCO*": "C to 2 Rh; C to 3 Rh; O to 1 Rh", "H*": "H to 2 Rh"}, "along_the_path": {"before": {"eV_against_the_top_on_the_structures_mesh": -0.65, "parting_C3–H4_Å": 1.1, "bonded": "C to 2 Rh; C to 1 Rh; O to 2 Rh"}, "top": {"eV_against_the_top_on_the_structures_mesh": 0.0, "parting_C3–H4_Å": 1.37, "bonded": "C to 2 Rh (×2); H to 2 Rh; O to 1 Rh"}, "after": {"eV_against_the_top_on_the_structures_mesh": -0.75, "parting_C3–H4_Å": 2.56, "bonded": "C to 2 Rh (×2); H to 3 Rh; O to 1 Rh"}}, "at_the_top": {"bonds_to_the_slab_Å": {"C1–Rh(s)": [2.03, 2.11], "C3–Rh(s)": [2.12, 2.51], "H4–Rh(s)": [1.9, 1.94], "O5–Rh(s)": [2.08]}, "own_bonds_Å": {"C1–H2": 1.1, "C1–C3": 1.44, "C3–H4": 1.37, "C3–O5": 1.28}, "bader_charge_e": -0.55, "bader_charges_e": {"C1": -0.22, "H2": 0.07, "C3": 0.61, "H4": 0.01, "O5": -1.02}, "work_function_eV": {"clean": 5.15, "with_it": 5.18}, "d_band_centre_of_the_bonded_atoms_when_clean_eV": -1.82, "largest_move_of_a_slab_atom_Å": 0.14, "wavenumbers_cm-1": "730i 124 234 294 310 407 607 674 679 737 950 1052 1109 1347 2979", "structure_Å": "C1 0.00 0.00 0.57; H2 -0.49 0.46 1.44; C3 0.54 -1.33 0.70; H4 1.86 -1.39 0.32; O5 0.24 -2.25 1.54; Rh(s) -1.10 0.02 -1.23; Rh(s) 1.32 0.93 -0.66; Rh(s) 0.98 -1.71 -1.34; Rh(s) -0.50 -3.53 0.07; Rh(s) 3.44 -0.85 -0.66"}}, "run_times": ["a search for a fragment's poses with the learned potential PET-MAD (77 atoms): 158 s on 16 vCPUs (AMD EPYC).", "a search for a step's saddles with the learned potential PET-MAD (77 atoms): 729 s on 16 vCPUs (Intel Xeon).", "rev-vdW-DF2 search for a saddle and its ends in our DFT code, with the learned potential PET-MAD choosing the steps (77 atoms): 737 s on 16 vCPUs (AMD EPYC).", "rev-vdW-DF2 relaxation of a slab in our DFT code (72 atoms): 34 s on 16 vCPUs (AMD EPYC).", "rev-vdW-DF2 single point on a slab in our DFT code, with a search for lower electronic states, 3 runs (72 to 77 atoms): 15 to 287 s each on 16 vCPUs (AMD EPYC).", "r²SCAN+rVV10 single point on a slab in our DFT code, with a search for lower electronic states, 2 runs (72 to 77 atoms): 139 to 204 s each on 16 vCPUs (AMD EPYC).", "optB88-vdW single point on a slab in our DFT code, with a search for lower electronic states, 2 runs (72 to 77 atoms): 33 to 100 s each on 16 vCPUs (AMD EPYC, Intel Xeon).", "RPBE single point on a slab in our DFT code, with a search for lower electronic states, 2 runs (72 to 77 atoms): 38 to 114 s each on 16 vCPUs (AMD EPYC).", "searches for saddles and their ends with a learned potential, and not DFT (77 atoms): 25 s on one shared H100.", "rev-vdW-DF2 force constants of an adsorbate by finite differences in our DFT code (77 atoms): 713 s on 16 vCPUs (Intel Xeon)."]}